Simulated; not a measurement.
{"formula": "CrV2Te2Se4", "space_group": "Pc", "property": "orbital make-up of the electronic states", "method": {"name": "r²SCAN+rVV10, with Löwdin's projections of the states", "program": "our DFT code", "known_error": "In our tests on 61 crystals, our DFT code and VASP agreed within 0.05 eV on a centre and 1 point on a share nine times in ten, but another choice of orbitals often changes a share by 10 to 60% of itself, and typically moves a centre by 0.1 eV, or by 0.3 for an early metal's d and 0.7 for a metal's p."}, "notes": ["Our DFT code projects the states on free atoms' orbitals, made orthogonal by Löwdin's method, and our own script averages over energy, so counts and shares are approximate.", "A shell's centre is the mean energy of the middle 80% of its filled states, over all its element's atoms, and its marks are the means around their 10% and 90% points. Its count includes its share of the bonds, so a formally empty shell has one too.", "Energies are from the Fermi level, and states are counted down to −17 eV. A shell may have gaps between its marks, so its centre is a mean and needn't be a level. Weight in a distant band can pull a mark far out, and the centre too.", "Densities of states are of both spins, and are converged to about 5%, except beside narrow peaks and in dips. Those at the Fermi level are averaged over about 0.1 eV, so beside a steep edge they take in its tail.", "The rest of the states lies in shells that aren't named, such as most elements' outer s, or in no orbital, as between the atoms. Most metals' empty p shells aren't projected on, so their neighbours' counts and shares take in part of that weight.", "These states are calculated without spin–orbit coupling, which would split Se 4p and Te 5p.", "The remaining notes are on the crystal's structure and ground state.", "Without a U, r²SCAN+rVV10 can turn an insulating sulfide or selenide with moments into a metal, as r²SCAN did GaV₄S₈ in our tests, though most such metals had no gap in HSE06 either.", "r²SCAN+rVV10 can give a metal moments that are too large, or that the real one lacks, and can choose the wrong order."], "values": {"filled_shells": {"Cr 3d": {"electrons_per_atom": 5.1, "centre_eV": -1.89, "lower_mark_eV": -4.7, "upper_mark_eV": -0.6}, "V 3d": {"electrons_per_atom": 3.8, "centre_eV": -2.05, "lower_mark_eV": -5.4, "upper_mark_eV": -0.4}, "Te 5s": {"electrons_per_atom": 1.8, "centre_eV": -11.25, "lower_mark_eV": -12.8, "upper_mark_eV": -6.4}, "Te 5p": {"electrons_per_atom": 4.2, "centre_eV": -3.01, "lower_mark_eV": -5.6, "upper_mark_eV": -0.7}, "Se 4p": {"electrons_per_atom": 4.4, "centre_eV": -2.95, "lower_mark_eV": -5.0, "upper_mark_eV": -1.1}}, "states_at_the_fermi_level_per_eV_per_atom": 0.23, "mean_states_per_eV_per_atom_in_ranges_from_the_fermi_level": {"−1.5 to 0 eV": 0.83, "−0.3 to 0 eV": 0.35, "0 to 0.3 eV": 0.42, "0 to 1.5 eV": 0.42}, "shares_at_the_fermi_level_percent": {"V 3d": 53, "Te 5p": 27, "Se 4p": 9, "Cr 3d": 7, "the rest": 4}, "states_at_the_fermi_level_per_eV_per_atom_of_its_element": {"Cr 3d": 0.14, "V 3d": 0.54, "Te 5s": 0.003, "Te 5p": 0.28, "Se 4p": 0.045}}, "structure": {"cell": {"a": 20.096, "b": 3.417, "c": 5.847, "beta": 95.75}, "sites": [["Cr", "2a", 0, 0.245, 0], ["V", "2a", 0.3413, 0.2541, 0.4451], ["V", "2a", 0.6574, 0.2541, 0.2238], ["Te", "2a", 0.0922, 0.2496, 0.3681], ["Te", "2a", 0.9079, 0.2495, 0.3043], ["Se", "2a", 0.2632, 0.2481, 0.085], ["Se", "2a", 0.4191, 0.2482, 0.1389], ["Se", "2a", 0.5796, 0.2481, 0.5299], ["Se", "2a", 0.7355, 0.2481, 0.584]], "relaxed_in": "r²SCAN+rVV10", "starting_structure": "a calculated one from the Alexandria database"}, "ground_state": {"method": "r²SCAN+rVV10", "program": "our DFT code", "energy_above_hull_meV_per_atom": 174, "magnetic_order": "antiferromagnetic"}, "notes_on_the_results": {"notes": ["Within 1.5 eV of the Fermi level the density of states, per eV and atom and averaged over about 0.1 eV, is highest (1.55) at −1.30 eV. It stays above half of that from −2.08 to −1.02 eV, which reaches beyond those 1.5 eV. Within 1.5 eV of the Fermi level it is lowest (0.12) at +0.80 eV.", "The remaining notes are on the crystal's structure and ground state.", "The crystal's structure is within 0.1 Å of space group R3m.", "The crystal's relaxation began in space group P3m1 with 9 atoms in the primitive cell, and didn't keep that symmetry."]}, "run_times": {"this_property": ["Our DFT code, r²SCAN+rVV10 single point with density of states (36 atoms, 90 k-points, 480-point k-mesh for the density of states, spin-polarised): 31 min on 16 vCPUs (AMD EPYC)."]}}